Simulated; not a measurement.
{"formula": "Sr3Zn4Sn2", "space_group": "C2/m", "property": "optical response and colour of a metal", "method": {"name": "r²SCAN", "program": "dft", "known_error": "In our tests on 21 metals, its reflectance near 633 nm missed the measured one by 4 percentage points in the median, but by 19 to 28 in copper, TiN and AuAl₂, and in an earlier test by 38 in VN."}, "notes": ["The spectrum is that of independent particles, without local fields or spin–orbit coupling. The free electrons' damping isn't calculated, but taken as 0.1 eV. The transitions between bands are smeared by 0.1 eV, and their lifetimes, which would smooth peaks and dips, are left out.", "A reflectance is a flat surface's at normal incidence, and the colour is that of its mirror reflection in daylight. They and ε are means over polarisations. The film is free-standing and has that mean ε, and the sunlight is AM1.5G. The sphere is far smaller than the wavelength, and a value for a range is a mean over photon energy. The dip is the lowest clear local minimum from 390 to 750 nm, and its place is only rough.", "The lowest plasmon is taken as the first energy at which ε₁ rises through zero with an ε₂ under 2, or under 5 if that zero is sharp. The strongest peak of energy loss can lie far higher. Over 8 eV ε₁ often grazes zero, so the plasmon can be many eV wide, and another zero could have counted. Its energy hasn't been tested against measurement."], "structure": {"cell": {"a": 11.823, "b": 4.605, "c": 9.184, "beta": 104.85}, "sites": [["Sr", "2a", 0, 0, 0], ["Sr", "4i", 0.3322, 0, 0.3339], ["Zn", "4i", 0.0512, 0, 0.3947], ["Zn", "4i", 0.276, 0, 0.9507], ["Sn", "4i", 0.3906, 0, 0.7259]], "relaxed_in": "r²SCAN", "starting_structure": "a calculated one from the Alexandria database"}, "values": {"unscreened_plasma_energy_of_free_electrons_eV": 3.2, "least_unscreened_plasma_energy_over_polarisations_eV": 2.56, "polarisation_of_plasmon_and_onset": "in the direction in which the crystal conducts best", "lowest_plasmon_eV": 11.28, "interband_onset_eV": null, "reflectance_percent": {"450 nm": 41, "550 nm": 52, "633 nm": 60, "650 nm": 61}, "permittivity_at_633_nm": {"ε1": -5.5, "ε2": 16}, "dip_in_reflectance": {"wavelength_nm": 410, "reflectance_percent": 35}, "interband_ε2": {"0.5 eV": 12, "0.75 eV": 15, "1 eV": 25, "1.25 eV": 31, "1.5 eV": 28, "2 eV": 15, "3 eV": 7.9, "5 eV": 4.7}, "plasmonic_quality_−ε1/ε2_at_633_nm": 0.34, "colour_CIELAB": {"L*": 78, "a*": 3, "b*": 13, "C*": 13}, "sunlight_absorbed_by_an_opaque_piece_percent": 46, "daylight_through_a_10_nm_film_percent": 35, "width_of_hyperbolic_range_eV": 0.0, "absorption_of_a_small_sphere_in_water_um2_per_um3": {"400 to 700 nm": 26, "700 to 1350 nm": 4.6}, "mean_interband_ε2_from_800_to_2500_nm": 23}, "ground_state": {"method": "r²SCAN", "program": "dft", "energy_above_hull_meV_per_atom": 40, "magnetic_order": "none"}, "notes_on_the_results": {"notes": ["The free electrons' plasma energy is 3.20 eV (3.6 along a, 3.3 along b and 2.6 perpendicular to the ab plane). The plasmon is given for light polarised in the direction in which the crystal conducts best. That polarisation's ε₁ first rises through zero at 0.72 eV, but with an ε₂ of 17 that is too damped to count as a plasmon. The lowest zero that is sharp, or has little loss, is the plasmon at 11.28 eV.", "Up to 8 eV, the mean ε₂ of the transitions between bands has local peaks of 34 at 1.3 eV and 10 at 3.4 eV. For light polarised in the direction in which the crystal conducts best, the ε₂ of the transitions between bands is already over 1 at 0.3 eV, the lowest energy that is looked at, so no onset is given. A clear window, in which it stays under 1 just above the plasmon, is looked for only where the plasmon lies under 5 eV.", "At 633 nm, depending on the polarisation, the reflectance runs from 59 to 63%, a contrast of 4 points.", "Between 0.5 and 5 eV, a small sphere of it in water absorbs with its most prominent peak at 2.80 eV, where its cross-section for each volume is 33 μm² per μm³ and ε is 0.32 + 4.3i for the polarisation that absorbs most. By 5 eV that cross-section has risen further, to 97. The sphere's plasmon needs ε₁ near −3.5 and a small ε₂.", "From 3.32 eV to 5.80 eV, ε₁ is negative for one polarisation and positive for another, and that is the widest of several such stretches. But to count as hyperbolic it has to be larger in size than ε₂ in both, and no such range is 0.05 eV wide. Within that stretch it comes nearest at 3.71 eV, where ε is −4.9 + 11i at 26° from c and 2.4 + 5.7i at 41° from a."]}, "run_times": {"this_property": ["r²SCAN single point with independent-particle optics (9 atoms, 240 k-points, 120-point k-mesh for the optics, 137 bands, k·p interpolation between the k-points): 2.0 min on 4 vCPUs (AMD EPYC)."]}}